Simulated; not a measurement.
{"formula": "Mg3In2Se6", "space_group": "R3", "property": "surface energy and band edges", "of": {"face": "(0 0 0 1)", "terminations": ["half a plane of In, with Se at 2.45 Å beneath it as cut", "half a plane of In, with 3 Se at 0.74 Å beneath it as cut"]}, "method": {"name": "r²SCAN+rVV10 on a slab", "program": "dft"}, "notes": ["The cut leaves half of one plane on each side, and a face that ends in a whole plane can have very different values.", "The cut breaks 8.8 In–Se (2.60 to 2.64 Å) bonds per nm², for the two new faces together.", "The slab's two sides differ, so its energy and stress are their means, and any pair of numbers is in the order of the terminations.", "The slab is bare and stoichiometric. A learned potential (PET-OMat) chose its cut.", "The remaining notes are on the crystal's structure and ground state.", "The gap in r²SCAN+rVV10 is typically 20 to 30% too narrow, by our tests."], "caution": "Some of these results are doubtful; see the notes after them.", "structure": {"cell": {"a": 7.226, "c": 20.198}, "sites": [["Mg", "9b", 0.0021, 0.3171, 0], ["In", "3a", 0, 0, 0.1636], ["In", "3a", 0, 0, 0.4993], ["Se", "3a", 0, 0, 0.2941], ["Se", "3a", 0, 0, 0.6287], ["Se", "3a", 0, 0, 0.9525], ["Se", "9b", 0.0223, 0.3542, 0.4614]], "relaxed_in": "r²SCAN+rVV10", "starting_structure": "a calculated one, made by putting other elements into a structure from the Materials Project or the Crystallography Open Database and relaxing it with the learned potential PET-OMat", "slab": {"atoms": 66, "thickness_A": 20.2, "surface_cell": {"a": 7.23, "b": 12.52, "gamma": 90.0}}}, "values": {"mean_surface_energy_J_per_m2": null, "ionisation_energy_eV": null, "electron_affinity_eV": null}, "ground_state": {"method": "r²SCAN+rVV10", "program": "dft", "energy_above_hull_meV_per_atom": 39, "magnetic_order": "none"}, "notes_on_the_results": {"notes": ["As cut, the slab has an electric field inside, from a polar cut or from charge that passes between its sides, and it wasn't relaxed. Another termination of this face needn't have one. Such a field tilts a slab's levels, and makes its energy depend on its thickness. So its figures are unreliable, and none is given as a value."], "on_the_method": {"known_error": "None applies, since it gives no value."}}, "run_times": {"this_property": ["The learned potential PET-OMat, first guess at the structure, which DFT may not use (11 atoms): 13 s on 4 vCPUs (Intel Xeon).", "The learned potential PET-OMat, screening and relaxations of candidate slabs, 4 runs (at most 128 atoms): from 67 s (1 face) to 4.5 min (13 faces) on 16 vCPUs, summing to 8.0 min.", "r²SCAN+rVV10 single point, 32 runs: from 14 s (22 atoms, 24 k-points) to 11 min (110 atoms, 24 k-points, cell with vacuum) on 16 vCPUs (Intel Xeon), summing to 65 min.", "r²SCAN+rVV10 single point, 2 runs (11 atoms): 19 s (42 k-points) and 24 s (45 k-points) on 4 vCPUs (Intel Xeon).", "r²SCAN+rVV10 single point, 3 runs: from 36 s to 61 s (both of those: 33 atoms, 6 k-points, cell with vacuum) on 4 vCPUs, summing to 2.4 min.", "r²SCAN+rVV10 relaxation in a fixed cell (33 atoms, 6 k-points, cell with vacuum, 5 steps): 37 s on 16 vCPUs (AMD EPYC).", "r²SCAN+rVV10 relaxation in a fixed cell (33 atoms, 6 k-points, cell with vacuum, 7 steps): 5 s on one H100 GPU.", "r²SCAN+rVV10 relaxation in a fixed cell, 7 runs (cell with vacuum): from 73 s (55 atoms, 6 k-points, 6 steps) to 12 min (110 atoms, 6 k-points, 14 steps) on 16 vCPUs (Intel Xeon), summing to 28 min.", "r²SCAN+rVV10 single point with band energies, 3 runs (6 k-points, cell with vacuum): from 2.2 min (55 atoms, bands at 17 k-points) to 6.2 min (110 atoms, bands at 14 k-points) on 16 vCPUs (Intel Xeon), summing to 11 min.", "r²SCAN+rVV10 single point with band energies, 2 runs (11 atoms, bands at 1 k-point): 8 s (25 k-points) and 11 s (50 k-points) on 4 vCPUs (Intel Xeon).", "HSE06 single point, 5 runs: from 52 s (11 atoms, 50 k-points) to 14 min (66 atoms, 4 k-points, cell with vacuum) on 16 vCPUs (Intel Xeon), summing to 24 min.", "Together these used 37 vCPU-hours and 5 s of an H100.", "These runs were for 7 cuts of its faces together."]}}